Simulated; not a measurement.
{"fragment": "H2O2", "formula": "H2O2", "covered_by": "CH3C*, 6 in the cell, or 6.0 a nm²", "face": "Rh(111)", "about": "Part of a network of reactions for the thermal atomic layer deposition of Rh on itself. The slab was cut from the crystal at rev-vdW-DF2's lattice (a = 3.811 Å), and is 6.6 Å thick, with its lowest 50% of atoms held. In rev-vdW-DF2's tests of this slab with Cl, CO and an adatom, a finer k-mesh than the energies' moved an energy of adsorption by up to 0.01 eV (0.6%), a wider cell (where the site was the same) by 0.04 eV (2.1%), and more held layers by 0.06 eV (3.0%), where the percentages are of those energies' mean size. The clean slab has no moment in rev-vdW-DF2, but r²SCAN+rVV10 has a magnetic state that is 3 meV an atom lower, which isn't used.", "method": "Plane-wave PAW DFT in our DFT code. rev-vdW-DF2 made the structures and vibrations, from starts that learned potentials proposed, and r²SCAN+rVV10, optB88-vdW and RPBE are single points on those structures. optB88-vdW is close kin to rev-vdW-DF2, so their agreement shows little. RPBE has no dispersion, so it binds large fragments too weakly, to the slab and to each other. A star marks what is adsorbed. Energies are electronic, with no zero-point energy unless they say so. PET-MAD ran with D3 dispersion. The slab is Rh64, with its lowest 32 atoms held, in a cell of 1.01 nm² by 22.5 Å, with a dipole correction. Its k-mesh is 2×2 shifted for structures and 3×3 shifted for energies, which are extrapolated from a Gaussian smearing of 0.2 eV. Each energy had a search for lower electronic states. rev-vdW-DF2's also tested for a magnet, and the other methods have spin only where it found one. In a bond or a structure the slab's atoms are marked (s) and the layer's (l), and z is from the slab's highest atom under the layer alone. Atoms count as bonded within 1.22 times the sum of their covalent radii plus 0.1 Å, and hollows of different stacking aren't told apart. Wavenumbers are with the slab held still, so by the reduced mass the stretch of a bond to one of its atoms is too low, by up to about half where that atom is much the lighter. The layer is held still too, so the stretch of a heavy atom's bond to one of its light atoms can be several times too low. The layer's copies are spectators, and whatever the equation names is added to them. Every structure has that same count, which stay whole on the slab but are arranged anew, and its energy is taken against the layer alone, as its own search arranged it, which needn't be the lowest way. What is added can squeeze the spectators into the rest of a small cell, which can cost more than on a wide face at this coverage. Only a metal atom that is added, bare or in a complex, may bond to spectators, and not if one of its ligands is their like. Any other bond to one counts as another species, and so as another step. Whether such a layer would form, or last at a process's temperature, isn't tested here.", "the_layer_alone_in_rev-vdW-DF2": {"copies_by_their_bonds": {"C to 3 Rh": 6}}, "known_errors": ["Against 9 binding energies of H, O and small molecules on Ru, Rh and Ir, derived from measurements, the mean absolute error was 0.33 eV (29% of the mean size) in rev-vdW-DF2, 0.49 (43%) in r²SCAN+rVV10, 0.33 (29%) in optB88-vdW and 0.29 (25%) in RPBE. In rev-vdW-DF2, all of them were too strong. RPBE's error is mostly that of NH₃ and two alkanes, which it binds too weakly or not at all. In rev-vdW-DF2, 7 differences between them of over 0.2 eV (0.61 on average) were 25% off, and 100% had the right sign. So rev-vdW-DF2 missed our pass mark (0.2 eV and 25%, with differences under 50% off and 85% right in sign). Trends between faces are barely tested. No measured case had a halogen, a precursor or a large ligand, or was on Mo or a compound.", "That check is of clean faces. Among spectators only two values were checked, water's binding among O on Ru and CO's barrier to burning among O on Rh (with 0.44 of a layer, against the measured 0.5), and the mean absolute error was 0.18 eV (20% of the mean size) in rev-vdW-DF2, 0.33 (37%) in r²SCAN+rVV10, 0.18 (21%) in optB88-vdW and 0.27 (30%) in RPBE. These are too few for a pass.", "A lower arrangement may exist. A fragment that is no step's reactant has seldom had such a start.", "Of 161 random states and tops on covered faces, a search twice as long from another seed found one lower by over 0.1 eV for 29 (18%), by 1.12 eV at most, and only a higher one for 25. It found one for 1 of the 2 that had none.", "In 14 random cases with no spin in the narrower cells, VASP's r²SCAN+rVV10 gave the saddles' heights over their two ends within 0.008 eV of this program's on average (1.0% of their mean size), and 0.04 eV at worst."], "search": "The learned potential PET-MAD relaxed 56 starts, and then 32 changes to the lowest. Another learned potential relaxed the lowest again. DFT relaxed 5 of the proposed structures.", "reaction": "H2O2(g) → H2O2*", "its_energy_eV": {"covered": {"rev-vdW-DF2": -0.69, "r²SCAN+rVV10": -0.85, "optB88-vdW": -0.74, "RPBE": 0.08, "range": "0.93 eV, 158% of their mean size (0.16 eV without RPBE)", "signs": "differ, but only by RPBE's"}}, "in_rev-vdW-DF2": {"bonded": "O to 1 Rh", "bonds_to_the_slab_Å": {"O1–Rh(s)": [2.33]}, "own_bonds_Å": {"O1–H2": 1.0, "O1–O3": 1.49, "O3–H4": 1.0}, "bader_charge_e": -0.09, "bader_charges_e": {"O1": -0.58, "H2": 0.54, "O3": -0.57, "H4": 0.52}, "work_function_eV": {"the_layer_alone": 3.76, "with_it": 4.0}, "wavenumbers_cm-1": "73 88 102 143 224 409 551 706 1186 1375 3113 3294", "to_the_nearest_spectators_Å": ["H2–H(l) 2.42", "O3–H(l) 2.59", "H4–C(l) 2.62"], "structure_Å": "O1 0.00 0.00 2.17; H2 -0.84 0.52 2.06; O3 -0.46 -1.22 2.90; H4 -0.65 -1.80 2.10; Rh(s) 0.00 -0.32 -0.14; H(l) -2.79 1.60 3.01; H(l) -3.01 -1.60 3.05; C(l) -1.21 -4.29 2.68"}, "notes": ["So that value says nothing of the layer's effect, and isn't given."], "run_times": ["a search for a fragment's layers with the learned potential PET-MAD (124 atoms): 2,012 s on 16 vCPUs (AMD EPYC).", "anneals by molecular dynamics, and relaxations with a learned potential, and not DFT (94 atoms): 91 s on one shared H100.", "relaxations with a learned potential, and not DFT, 2 runs (94 to 98 atoms): 1 s each on one shared H100.", "rev-vdW-DF2 relaxation of a slab in our DFT code, 9 runs (94 to 98 atoms): 40 to 509 s each on 16 vCPUs (AMD EPYC, Intel Xeon).", "rev-vdW-DF2 single point on a slab in our DFT code, with a search for lower electronic states, 4 runs (94 to 98 atoms): 53 to 696 s each on 16 vCPUs (AMD EPYC, Intel Xeon).", "a search for a fragment's poses with the learned potential PET-MAD (68 atoms): 229 s on 16 vCPUs (AMD EPYC).", "a search for a fragment's poses among spectators with the learned potential PET-MAD (98 atoms): 239 s on 16 vCPUs (AMD EPYC).", "r²SCAN+rVV10 single point on a slab in our DFT code, with a search for lower electronic states, 2 runs (94 to 98 atoms): 163 to 185 s each on 16 vCPUs (AMD EPYC).", "optB88-vdW single point on a slab in our DFT code, with a search for lower electronic states, 2 runs (94 to 98 atoms): 43 to 168 s each on 16 vCPUs (AMD EPYC, Intel Xeon).", "RPBE single point on a slab in our DFT code, with a search for lower electronic states, 2 runs (94 to 98 atoms): 33 to 45 s each on 16 vCPUs (AMD EPYC).", "rev-vdW-DF2 force constants of an adsorbate by finite differences in our DFT code (98 atoms): 993 s on 16 vCPUs (Intel Xeon)."]}